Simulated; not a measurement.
{"material": "amorphous SiO₂/largely crystalline HfO₂ with an oxide layer of 50% Ba and 50% Sr", "family": "dipole layers between amorphous silica and largely crystalline hafnia", "design": {"dopant": "Ba", "codopant": "Sr", "share": 50}, "added_cations_1e14_per_cm2": {"Ba": 3.63, "Sr": 3.63}, "method": "Learned potentials made this structure. NEP89 quenched the two films, and PET-MAD relaxed them, and then, with every mass set to 25 u, melted the middle of the stack at 5000 K, held it at 3200 K for 4.5 ps, cooled it to 1400 K in 9 ps and then to 100 K, and relaxed it. r²SCAN at 500 eV (PAW, Γ point, dipole correction) then relaxed it for up to 12 steps, towards 0.12 eV/Å. Atoms tagged 0 stayed where the potentials put them, and those tagged 2 moved as one body. The undoped stacks' and crystalline oxides' values were calculated beforehand in the DFT code, with the same PAW files. A threshold shift is the vacuum step of a blank, which is the same stack with a layer of HfO₂, less this stack's.", "check_against_measurements": "This method missed its check: for six elements, differences between mean shifts were 0.32 V off, where 0.25 was allowed and predicting no change gives 0.44. That supports a large change's direction, and not its size. The other quantities are unchecked. No measured shift was compared for Ba. Measured with Sr alone, in other stacks: the most negative of five caps of unknown dose (Kirsch et al., Applied Physics Letters, 2008), whose shifts were 0.25 to 0.6 V in size (Sivasubramani et al., VLSI Symposium 2007).", "limits": "There is no silicon channel, gate metal or fixed charge, and the layer was put at the interface by hand. The potentials have no explicit long-range electrostatics. PET-MAD's energies favour large dipoles more than r²SCAN's do, so it probably exaggerates differences between layers. The slab's free faces can set its gap. The melt's height is fixed by an assumed volume for each oxide, which the added thickness mostly repeats.", "note": "This is one small glass. Its step scatters from glass to glass by 0.6 to 1.2 V, depending on the layer, so only the mean of many is a prediction. A state's shares are as the DFT code divides it among the atoms, and another division would give other shares.", "zero_of_the_shifts": "The blank only adds HfO₂ to HfO₂, which should shift nothing, yet its vacuum step lies 0.26 ± 0.05 V from that of the stack with no layer, for an unknown cause. So the zero of these shifts is unsure by about that much, and those from the blank were mostly more negative than the measured ones.", "threshold_shift_of_all_cells_V": {"mean": -1.174, "standard_error": 0.09, "cells": 127, "mean_from_the_stack_with_no_layer": -0.912}, "r2SCAN": {"vacuum_step_hafnia_less_silica_eV": 0.126, "slab_gap_eV": 3.746, "highest_filled_state_shares": {"O": 0.96, "Si": 0.0, "Hf": 0.04, "Ba": 0.0, "Sr": 0.0}, "lowest_empty_state_shares": {"O": 0.67, "Si": 0.19, "Hf": 0.01, "Ba": 0.09, "Sr": 0.04}, "threshold_shift_V": -1.619, "largest_force_left_eV_per_angstrom": 0.064, "dopants": {"Ba": {"effective_coordination_number": 4.35, "oxygen_bond_angstrom": 2.637, "share_of_its_oxygens_on_Si": 0.47, "share_of_its_oxygens_on_Hf": 0.53}, "Sr": {"effective_coordination_number": 4.88, "oxygen_bond_angstrom": 2.526, "share_of_its_oxygens_on_Si": 0.29, "share_of_its_oxygens_on_Hf": 0.76}}, "Si_O_Si_bridges": 44, "oxygens_on_one_Si": 8, "O_O_bonds": 0}, "HSE06_on_that_structure": {"vacuum_step_hafnia_less_silica_eV": 0.012, "slab_gap_eV": 4.734}, "structure_from_the_learned_potentials": {"cell_angstrom": [10.5, 10.5, 29.0], "elements": "O Si Si O O Si Si O O Si O O Si O O O O O Si O O O O O O O O O Si O O Si O O O Si Si O O O Si O O O Si O O Si O O Si Si Si O Si O O O O Si O O Si Si Si O Si Si O O O O Hf Hf O Hf Hf O O O Hf Hf O O O O O O O O O O Hf O O O Hf Hf Hf O O O O O O Hf O Hf O O O O O O O O O Hf Hf Hf O O O Hf O O O Hf O O Hf Hf Hf O O Hf O O Hf O O Hf O Hf O Ba Sr Sr O O Ba O O Sr O O Ba O Sr Ba", "tags": "1000101111101001001100001010101011101111000010000101110001101010001001101211121122121222121222211212211122211212112222212111111212112122221111221111111111111111", "positions_angstrom": [[10.218, 0.079, 9.771], [2.773, 7.508, 5.883], [5.548, 6.995, 6.687], [3.584, 1.217, 7.628], [2.578, 2.724, 9.634], [3.217, 6.475, 8.393], [9.834, 4.756, 10.322], [2.369, 4.89, 11.484], [3.501, 0.152, 10.107], [7.345, 6.382, 15.885], [7.62, 2.584, 9.071], [2.497, 7.604, 7.482], [0.191, 7.636, 10.904], [8.548, 8.969, 5.725], [0.393, 4.509, 6.461], [6.037, 10.356, 12.739], [6.854, 7.806, 7.199], [10.115, 5.268, 8.824], [3.621, 1.488, 9.261], [10.104, 6.153, 11.122], [9.142, 8.653, 8.295], [6.147, 5.694, 5.925], [2.276, 0.732, 5.495], [8.913, 0.657, 7.262], [0.336, 3.571, 10.739], [10.33, 0.14, 5.117], [7.751, 8.474, 13.215], [8.212, 4.478, 7.168], [8.887, 10.12, 10.617], [4.796, 1.503, 5.345], [3.91, 6.956, 12.543], [2.027, 4.667, 6.415], [1.457, 7.495, 11.924], [8.553, 0.273, 12.045], [5.085, 2.152, 9.688], [0.05, 9.358, 8.715], [6.1, 3.293, 9.2], [6.819, 4.981, 16.496], [6.149, 6.942, 14.771], [9.393, 8.612, 11.115], [6.69, 4.342, 6.626], [7.545, 0.778, 5.001], [4.416, 7.71, 5.73], [2.776, 3.269, 6.005], [7.527, 10.124, 13.275], [5.593, 3.934, 7.768], [2.401, 5.958, 5.447], [9.656, 5.201, 7.277], [9.346, 6.672, 6.666], [6.998, 6.232, 12.138], [8.824, 0.057, 5.73], [1.948, 3.343, 11.002], [7.267, 6.987, 13.546], [0.816, 8.169, 9.51], [1.202, 10.078, 5.823], [2.55, 5.073, 7.903], [4.798, 6.534, 8.047], [8.478, 4.314, 11.076], [3.152, 6.808, 9.973], [6.364, 1.635, 5.758], [6.115, 4.51, 10.277], [6.475, 1.238, 7.341], [6.983, 4.64, 11.657], [3.366, 1.736, 6.112], [7.773, 1.135, 8.324], [0.888, 9.844, 7.413], [2.773, 6.464, 11.553], [8.456, 7.984, 6.99], [6.737, 3.186, 5.513], [2.189, 2.361, 12.224], [7.675, 10.496, 9.555], [1.851, 8.677, 5.229], [1.125, 1.02, 19.95], [4.664, 2.2, 23.573], [8.266, 0.302, 18.006], [6.443, 4.438, 18.492], [1.173, 6.626, 19.751], [2.913, 1.052, 23.997], [9.963, 5.264, 20.44], [9.877, 10.457, 20.366], [2.911, 10.117, 22.47], [6.416, 10.116, 22.468], [5.037, 2.986, 18.979], [4.663, 3.453, 21.991], [5.257, 1.424, 15.647], [6.416, 8.743, 23.938], [9.914, 8.742, 23.949], [8.174, 8.705, 21.986], [7.819, 2.946, 18.675], [2.911, 6.304, 23.998], [6.418, 0.529, 20.29], [4.664, 0.728, 22.182], [9.911, 4.862, 22.474], [8.163, 5.981, 22.178], [6.414, 1.051, 23.996], [2.925, 10.389, 20.371], [8.2, 6.771, 20.148], [4.663, 7.45, 23.57], [3.566, 1.022, 16.432], [1.155, 8.704, 21.986], [8.166, 3.455, 21.989], [1.321, 0.104, 18.23], [2.68, 2.392, 19.928], [4.565, 5.411, 18.272], [1.162, 0.732, 22.181], [2.91, 4.864, 22.476], [4.662, 5.978, 22.183], [3.108, 4.0, 18.799], [6.551, 7.793, 19.726], [6.415, 3.492, 23.944], [10.248, 2.766, 14.355], [8.165, 0.731, 22.178], [2.204, 1.521, 15.017], [1.204, 4.942, 18.508], [1.162, 3.453, 21.994], [2.909, 8.744, 23.938], [6.413, 6.303, 23.997], [8.165, 2.198, 23.571], [6.413, 4.865, 22.473], [2.852, 9.134, 18.433], [4.664, 8.703, 21.986], [4.48, 7.95, 18.119], [2.871, 7.754, 20.067], [4.53, 1.326, 20.013], [10.066, 3.365, 16.914], [2.769, 2.907, 17.119], [9.876, 7.686, 19.665], [8.165, 7.45, 23.569], [2.976, 5.29, 20.381], [9.909, 3.49, 23.948], [8.305, 1.18, 19.719], [1.187, 3.204, 15.726], [1.16, 7.451, 23.57], [10.127, 2.379, 19.698], [9.91, 6.299, 23.998], [9.914, 10.112, 22.471], [9.913, 1.047, 23.999], [1.161, 5.979, 22.182], [4.682, 6.849, 19.815], [3.193, 9.511, 16.359], [8.154, 0.218, 14.596], [9.753, 4.08, 18.728], [2.913, 3.493, 23.949], [1.162, 2.198, 23.576], [8.267, 5.52, 18.569], [3.416, 6.88, 15.664], [7.981, 2.176, 15.933], [9.908, 9.0, 17.652], [7.858, 7.606, 16.755], [1.464, 7.693, 17.969], [4.684, 2.024, 13.123], [4.32, 0.356, 18.301], [8.372, 6.155, 14.502], [6.313, 9.379, 17.647], [1.644, 4.928, 14.968], [6.57, 3.67, 12.836], [5.011, 8.867, 10.88], [6.356, 5.288, 20.336], [10.308, 4.92, 13.433], [0.543, 0.729, 13.278]]}, "structure_after_r2SCAN": {"cell_angstrom": [10.5, 10.5, 29.0], "elements": "O Si Si O O Si Si O O Si O O Si O O O O O Si O O O O O O O O O Si O O Si O O O Si Si O O O Si O O O Si O O Si O O Si Si Si O Si O O O O Si O O Si Si Si O Si Si O O O O Hf Hf O Hf Hf O O O Hf Hf O O O O O O O O O O Hf O O O Hf Hf Hf O O O O O O Hf O Hf O O O O O O O O O Hf Hf Hf O O O Hf O O O Hf O O Hf Hf Hf O O Hf O O Hf O O Hf O Hf O Ba Sr Sr O O Ba O O Sr O O Ba O Sr Ba", "tags": "1000101111101001001100001010101011101111000010000101110001101010001001101211121122121222121222211212211122211212112222212111111212112122221111221111111111111111", "positions_angstrom": [[10.212, 0.09, 9.752], [2.773, 7.508, 5.883], [5.548, 6.995, 6.687], [3.584, 1.217, 7.628], [2.655, 2.846, 9.62], [3.217, 6.475, 8.393], [9.868, 4.798, 10.344], [2.456, 4.984, 11.525], [3.353, 0.204, 10.091], [7.425, 6.47, 15.815], [7.631, 2.586, 9.055], [2.497, 7.604, 7.482], [0.216, 7.684, 10.934], [8.548, 8.969, 5.725], [0.393, 4.509, 6.461], [6.026, 10.721, 12.762], [6.854, 7.806, 7.199], [10.115, 5.268, 8.824], [3.595, 1.522, 9.263], [10.126, 6.198, 11.125], [9.142, 8.653, 8.295], [6.147, 5.694, 5.925], [2.276, 0.732, 5.495], [8.913, 0.657, 7.262], [0.419, 3.661, 10.766], [10.33, 0.14, 5.117], [7.438, 8.621, 13.05], [8.212, 4.478, 7.168], [8.892, 10.144, 10.629], [4.796, 1.503, 5.345], [4.003, 7.124, 12.44], [2.027, 4.667, 6.415], [1.488, 7.542, 11.943], [8.55, 0.349, 12.012], [5.112, 2.082, 9.643], [0.05, 9.358, 8.715], [6.099, 3.267, 9.209], [7.027, 5.02, 16.419], [6.155, 6.954, 14.751], [9.421, 8.656, 11.166], [6.69, 4.342, 6.626], [7.545, 0.778, 5.001], [4.416, 7.71, 5.73], [2.776, 3.269, 6.005], [7.483, 10.294, 13.253], [5.593, 3.934, 7.768], [2.401, 5.958, 5.447], [9.656, 5.201, 7.277], [9.346, 6.672, 6.666], [6.985, 6.276, 12.076], [8.824, 0.057, 5.73], [2.041, 3.45, 11.01], [7.194, 7.088, 13.467], [0.813, 8.182, 9.52], [1.202, 10.078, 5.823], [2.55, 5.073, 7.903], [4.798, 6.534, 8.047], [8.502, 4.35, 11.014], [3.13, 6.853, 9.943], [6.364, 1.635, 5.758], [6.09, 4.428, 10.336], [6.475, 1.238, 7.341], [7.028, 4.662, 11.68], [3.366, 1.736, 6.112], [7.773, 1.135, 8.324], [0.888, 9.844, 7.413], [2.845, 6.575, 11.546], [8.456, 7.984, 6.99], [6.737, 3.186, 5.513], [2.305, 2.46, 12.199], [7.677, 10.497, 9.548], [1.851, 8.677, 5.229], [1.283, 1.145, 19.969], [4.832, 2.268, 23.544], [8.452, 0.397, 17.986], [6.609, 4.524, 18.451], [1.333, 6.676, 19.749], [3.08, 1.119, 23.968], [10.131, 5.339, 20.412], [10.048, 10.547, 20.334], [3.078, 10.185, 22.441], [6.584, 10.184, 22.439], [5.208, 3.065, 18.944], [4.831, 3.52, 21.962], [5.301, 1.476, 15.677], [6.583, 8.811, 23.909], [10.081, 8.81, 23.92], [8.342, 8.772, 21.958], [7.979, 3.027, 18.652], [3.079, 6.372, 23.97], [6.587, 0.604, 20.242], [4.831, 0.796, 22.153], [10.079, 4.93, 22.445], [8.331, 6.048, 22.15], [6.582, 1.119, 23.967], [3.084, 10.471, 20.359], [8.365, 6.836, 20.137], [4.831, 7.518, 23.541], [3.61, 1.054, 16.448], [1.323, 8.772, 21.958], [8.333, 3.522, 21.96], [1.489, 0.222, 18.245], [2.863, 2.482, 19.917], [4.733, 5.505, 18.226], [1.33, 0.799, 22.152], [3.078, 4.931, 22.448], [4.83, 6.046, 22.154], [3.289, 4.068, 18.768], [6.716, 7.858, 19.731], [6.582, 3.56, 23.915], [10.36, 2.953, 14.314], [8.333, 0.799, 22.149], [2.281, 1.602, 14.988], [1.368, 5.009, 18.479], [1.33, 3.521, 21.965], [3.077, 8.811, 23.909], [6.581, 6.37, 23.968], [8.333, 2.266, 23.543], [6.581, 4.932, 22.444], [2.998, 9.229, 18.52], [4.832, 8.771, 21.958], [4.623, 8.065, 18.177], [3.02, 7.812, 20.113], [4.699, 1.414, 19.996], [10.207, 3.373, 16.914], [2.858, 2.959, 17.118], [10.035, 7.748, 19.637], [8.332, 7.518, 23.54], [3.155, 5.344, 20.347], [10.077, 3.558, 23.919], [8.479, 1.268, 19.703], [1.304, 3.295, 15.724], [1.328, 7.519, 23.542], [10.284, 2.48, 19.693], [10.078, 6.366, 23.97], [10.081, 10.18, 22.443], [10.081, 1.115, 23.97], [1.328, 6.047, 22.154], [4.843, 6.915, 19.842], [3.242, 9.564, 16.399], [8.226, 0.261, 14.569], [9.906, 4.162, 18.703], [3.081, 3.561, 23.92], [1.33, 2.265, 23.547], [8.424, 5.599, 18.537], [3.499, 6.967, 15.884], [8.128, 2.251, 15.941], [10.091, 9.102, 17.676], [7.908, 7.686, 16.708], [1.643, 7.762, 17.992], [4.698, 2.331, 13.326], [4.457, 0.431, 18.296], [8.421, 6.39, 14.385], [6.473, 9.478, 17.701], [1.742, 5.052, 15.021], [6.726, 3.767, 12.921], [5.023, 9.108, 11.023], [6.515, 5.349, 20.304], [10.428, 5.14, 13.5], [0.577, 0.924, 13.211]]}, "run_times": ["melt and quench of 2 cells with the learned potential PET-MAD, 64 runs (160 atoms): 2,020 to 5,320 s each on 4 vCPUs (AMD EPYC, Intel Xeon).", "r²SCAN relaxation, 127 runs (160 atoms): 115 to 1,219 s each on 16 vCPUs (AMD EPYC, Intel Xeon).", "HSE06 single point, 4 runs (160 atoms): 393 to 486 s each on 16 vCPUs (AMD EPYC)."]}